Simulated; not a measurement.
{"formula": "LaFeO3", "space_group": "Pnma", "property": "surface energy and band edges", "of": {"face": "(0 1 0)", "terminations": ["half a plane of O, with Fe at 0.32 Å beneath it as cut", "half a plane of O, with LaO at 1.64 Å beneath it as cut"]}, "method": {"name": "r²SCAN+U (U = 2.5 eV on Fe) on a slab, with HSE06 for the band edges that are marked so", "program": "dft"}, "notes": ["The cut leaves half of one plane on each side, and a face that ends in a whole plane can have very different values.", "The cut breaks 16.1 La–O (2.44 to 2.80 Å) and 12.9 Fe–O (2.01 to 2.02 Å) bonds per nm², for the two new faces together.", "The slab's two sides differ, so its energy and stress are their means, and any pair of numbers is in the order of the terminations.", "With a U, the d or f electrons at a face may have several states, and no other was sought.", "The slab is bare and stoichiometric. A learned potential (PET-OMat) chose its cut and starting positions, from which r²SCAN+U relaxed it, with its middle held.", "The remaining notes are on the crystal's structure and ground state.", "In our tests on oxides, the gap in r²SCAN with a U missed measured ones by 0.5 eV on average, and was about as often too wide as too narrow.", "r²SCAN+U can choose the wrong magnetic order, or give one to a crystal that really has none."], "caution": "Some of these results are doubtful; see the notes after them.", "values": {"mean_surface_energy_J_per_m2": null, "ionisation_energy_eV": null, "electron_affinity_eV": null}, "structure": {"cell": {"a": 5.588, "b": 7.869, "c": 5.557}, "sites": [["La", "4c", 0.0328, 0.25, 0.4928], ["Fe", "4a", 0, 0, 0], ["O", "4c", 0.4838, 0.25, 0.5769], ["O", "8d", 0.2154, 0.541, 0.716]], "relaxed_in": "r²SCAN+U (U = 2.5 eV on Fe)", "starting_structure": "a measured one from the Crystallography Open Database", "slab": {"atoms": 120, "thickness_A": 23.6, "surface_cell": {"a": 5.59, "b": 11.11, "gamma": 90.0}}}, "ground_state": {"method": "r²SCAN+U", "program": "dft", "energy_above_hull_meV_per_atom": 0, "magnetic_order": "antiferromagnetic"}, "notes_on_the_results": {"notes": ["The slab, or the cell that it's set against, may not have kept the crystal's state of spins and orbitals, since the slab has under a quarter of that cell's gap. So its figures are unreliable, and none is given as a value."], "on_the_method": {"known_error": "None applies, since it gives no value."}}, "run_times": {"this_property": ["The learned potential PET-OMat, first guess at the structure, which DFT may not use (20 atoms): 11 s on 4 vCPUs (AMD EPYC).", "The learned potential PET-OMat, screening and relaxations of candidate slabs, 4 runs (at most 96 atoms): from 62 s (1 face) to 5.3 min (12 faces) on 16 vCPUs, summing to 9.9 min.", "r²SCAN+U relaxation in a fixed cell, 6 runs (spin-polarised, cell with vacuum): from 60 s (40 atoms, 9 k-points, 6 steps) to 12 min (120 atoms, 8 k-points, 8 steps) on 16 vCPUs (AMD EPYC), summing to 23 min.", "r²SCAN+U single point, 17 runs (spin-polarised): from 9 s (20 atoms, 4×4×4 k-mesh) to 13 min (120 atoms, 18 k-points, cell with vacuum) on 16 vCPUs (AMD EPYC), summing to 46 min.", "r²SCAN+U single point (60 atoms, 100 k-points, spin-polarised, cell with vacuum): 24 min on 32 vCPUs (AMD EPYC).", "r²SCAN+U single point with band energies, 3 runs (spin-polarised, cell with vacuum): from 2.4 min (60 atoms, 12 k-points, bands at 22 k-points) to 20 min (120 atoms, 18 k-points, bands at 22 k-points) on 16 vCPUs (AMD EPYC), summing to 25 min.", "r²SCAN+U single point with band energies (20 atoms, 36 k-points, bands at 1 k-point, spin-polarised): 24 s on 4 vCPUs (AMD EPYC).", "HSE06 single point with band energies (20 atoms, 36 k-points, bands at 4 k-points, spin-polarised): 91 s on 16 vCPUs (AMD EPYC).", "HSE06 single point, 2 runs (40 atoms, 6 k-points, spin-polarised, cell with vacuum): 42 to 46 min each on 16 vCPUs (AMD EPYC).", "HSE06 single point (80 atoms, 6 k-points, spin-polarised, cell with vacuum): 2.2 h on 32 vCPUs (AMD EPYC).", "HSE06 single point, with its SCF unconverged (80 atoms, 6 k-points, spin-polarised, cell with vacuum): 21 min on 32 vCPUs (AMD EPYC).", "Together these used 147 vCPU-hours.", "These runs were for 4 cuts of its faces together."]}}